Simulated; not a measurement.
{"formula": "CsRb2SiF7", "space_group": "P4/mbm", "property": "elastic stiffness", "method": {"name": "r²SCAN, from the stresses under strains of about 1% with the atoms relaxed, at 0 K", "program": "dft", "known_error": "In our tests of r²SCAN on semiconductors and insulators without moments, the bulk modulus was typically 6% from the measured one (167 crystals), and the shear modulus 4%, mostly too high (57)."}, "notes": ["The constants are the independent ones, in Voigt's notation, with x along a and y in the plane of a and b.", "The first three moduli are a polycrystal's, as Hill's means of Reuss's and Voigt's bounds, and they give the sound speeds and the Debye temperature. The hydrostatic bulk modulus is a single crystal's, in the limit of zero pressure. The minimum conductivity is Cahill's estimate of what vibrations alone would carry in the same solid fully disordered, at high temperature, and isn't the crystal's.", "An elastically stable crystal can still have unstable vibrations.", "The remaining notes are on the crystal's structure and ground state.", "The gap of a halide in r²SCAN is typically 25 to 35% too narrow, by our tests."], "values": {"bulk_modulus_GPa": 30.7, "shear_modulus_GPa": 15.6, "young_modulus_GPa": 40.1, "poisson_ratio": 0.28, "elastically_stable": true, "elastic_constants_GPa": {"C11": 43.9, "C12": 23.9, "C13": 19.8, "C33": 63.4, "C44": 16.9, "C66": 17.2}, "density_g_per_cm3": 4.09, "hydrostatic_bulk_modulus_GPa": 30.5, "bulk_modulus_bounds_GPa": [30.5, 30.9], "shear_modulus_bounds_GPa": [15.2, 16.0], "universal_anisotropy_index": 0.3, "bulk_over_shear_modulus": 1.97, "young_moduli_along_x_y_z_GPa": [29.4, 29.4, 51.8], "linear_compressibilities_along_x_y_z_per_TPa": [12.4, 12.4, 8.02], "longitudinal_sound_speed_km_per_s": 3.55, "transverse_sound_speed_km_per_s": 1.96, "mean_sound_speed_km_per_s": 2.18, "debye_temperature_K": 251, "minimum_lattice_thermal_conductivity_W_per_m_K": 0.62}, "structure": {"cell": {"a": 8.031, "c": 5.859}, "sites": [["Cs", "2a", 0, 0, 0], ["Rb", "4h", 0.1935, 0.6935, 0.5], ["Si", "2d", 0, 0.5, 0], ["F", "2b", 0, 0, 0.5], ["F", "4g", 0.1488, 0.6488, 0], ["F", "8k", 0.3948, 0.8948, 0.2068]], "relaxed_in": "r²SCAN", "starting_structure": "a measured one from the Crystallography Open Database"}, "ground_state": {"method": "r²SCAN", "program": "dft", "energy_above_hull_meV_per_atom": 0, "magnetic_order": "none"}, "run_times": {"this_property": ["r²SCAN relaxation in a fixed cell for the elastic constants, 5 runs (22 atoms, 48 k-points): from 9 s (2 steps) to 18 s (4 steps) on 16 vCPUs (AMD EPYC), summing to 72 s."]}}